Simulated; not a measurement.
{"material": "amorphous Si₈₆Y₁₄ oxynitride with 72% N", "family": "silicate glasses and oxynitrides", "design": {"base": "Si", "second": "Y", "second_percent": 14, "third": null, "third_percent": 0, "fourth": null, "fourth_percent": 0, "nitrogen": 72}, "nominal_atomic_percent": {"N": 42.24, "O": 16.43, "Si": 35.55, "Y": 5.79}, "method": "One cell of this glass, which learned potentials quenched from the melt and DFT then relaxed. One cell's values scatter about the glass's. Springs kept the hot anions from pairing. So fast a quench leaves more disorder than a real glass has, and the composition may really crystallise or unmix. VASP then calculated the cells in r²SCAN+rVV10 at one k-point, without spin. A cell counts as relaxed if no force is over 0.15 eV/Å. A learned potential proposes how the ions follow a strain or a field, and directions in which it slides are pinned. That can leave one cell's modulus a fifth too high. The moduli are Voigt's averages, an upper bound. Neighbours are counted within 1.32 times the cation's usual distance to its three nearest anions, and their means are over the cations. The mean bond length averages each kind of bond's median. The formation energy is from the elements' crystals and molecules, whose runs had their own cutoff and k-meshes, with no correction. The electrons' responses are plain r²SCAN's. The spectrum is of independent electrons on a finer mesh, with the empty bands raised by HSE06's shift. Tauc's line is fitted where α is 30,000 to 200,000 per cm, and no gap is given where it ends well below the cells' lowest transitions. The index is at 633 nm, from ε∞ in a finite field, with that spectrum's dispersion.", "check_against_measurements": {"summary": "Against measurements on dense films and bulk glasses of oxides and oxynitrides, this method's mean error, and its root-mean-square error in a change, were: density 1% low and 5% (45 cases); Young's modulus 18% low and 21% (29 cases); index 1% high and 3% (34 cases); dielectric constant κ 3% low and 37% (76 cases); Tauc gap 13% low and 23% (31 cases, and 1 with no value). Over amorphous materials of all sorts, they were 1% high and 2% for 50 bond lengths, and 1% high and 13% for 53 coordination numbers. No formation energy or thermal conductivity was compared.", "properties": {"density": {"bar": "met", "least_change_taken_as_resolved": "12%"}, "Young's modulus": {"bar": "missed, with an error in a change of 21% (23% among films), against a bar of 11% and 64% for predicting no change", "least_change_taken_as_resolved": "26%"}, "refractive index": {"bar": "missed, with an error in a change of 4.1% among films, against a bar of 3.5% and 19% for predicting no change", "least_change_taken_as_resolved": "7%"}, "dielectric constant κ": {"bar": "missed, with an error in a change of 37% (45% among films), against a bar of 15% and 90% for predicting no change", "least_change_taken_as_resolved": "45%"}, "Tauc gap": {"bar": "missed, with an error in a change of 23%, against a bar of 9% and 39% for predicting no change", "least_change_taken_as_resolved": "26%"}, "mean bond length": {"bar": "missed, with an error in a change of 2.7% among films, against a bar of 2% and 22% for predicting no change", "least_change_taken_as_resolved": "4%"}, "mean coordination number": {"bar": "missed, with an error in a change of 13% (15% among films), against a bar of 10% and 69% for predicting no change", "least_change_taken_as_resolved": "17%"}}}, "atoms_in_the_cell": {"N": 44, "O": 17, "Si": 37, "Y": 6}, "density_g_per_cm3": 3.306, "youngs_modulus_gpa": 175.545, "mean_coordination": 4.395, "mean_bond_length_angstrom": 1.881, "formation_energy_ev_per_atom": -1.675, "static_dielectric_constant": 9.553, "refractive_index": 1.961, "tauc_gap_ev": 4.507, "bulk_modulus_gpa": 127.283, "shear_modulus_gpa": 69.104, "electronic_dielectric_constant": 3.739, "hse06_gap_between_levels_at_gamma_ev": 4.42, "failures": [], "structure_from_the_learned_potential": {"cubic_cell_side_angstrom": 10.732, "positions_angstrom": {"N": [[9.828, 0.753, 10.274], [8.621, 3.109, 10.662], [4.989, 3.621, 3.83], [1.829, 1.63, 1.026], [4.339, 10.342, 0.999], [10.166, 6.517, 7.063], [4.255, 7.644, 1.669], [9.366, 5.893, 0.949], [4.727, 4.704, 7.77], [8.492, 7.744, 2.816], [2.13, 7.634, 5.995], [6.899, 7.054, 0.354], [8.561, 7.696, 8.662], [3.149, 4.242, 10.012], [6.752, 2.976, 2.107], [0.82, 8.43, 8.583], [5.803, 7.538, 7.419], [10.146, 0.832, 5.254], [7.837, 2.93, 5.552], [1.714, 1.949, 6.466], [9.676, 2.177, 7.777], [4.673, 6.22, 5.644], [10.686, 9.021, 3.651], [2.184, 0.026, 9.911], [0.474, 4.55, 0.165], [6.081, 9.18, 9.628], [7.436, 5.376, 7.016], [5.812, 3.229, 10.14], [3.467, 8.838, 8.359], [4.956, 5.018, 1.264], [2.602, 8.789, 3.443], [1.615, 0.674, 3.617], [6.965, 5.787, 2.742], [0.248, 5.414, 3.127], [0.978, 4.21, 8.071], [1.773, 5.014, 5.59], [2.836, 6.033, 3.642], [7.339, 1.921, 8.453], [4.353, 9.283, 5.463], [4.654, 0.947, 9.607], [4.533, 6.762, 9.783], [6.449, 8.019, 4.564], [1.129, 2.24, 9.31], [7.092, 0.768, 0.336]], "O": [[9.09, 5.044, 9.072], [9.705, 9.037, 6.52], [1.121, 9.709, 1.338], [1.588, 6.881, 1.364], [4.224, 2.405, 1.39], [4.79, 2.041, 7.354], [2.508, 6.293, 8.23], [10.415, 2.374, 2.621], [2.045, 3.292, 3.371], [8.299, 9.988, 4.347], [9.995, 4.31, 5.971], [8.983, 10.591, 2.087], [5.482, 0.824, 3.414], [1.841, 10.189, 5.904], [8.452, 5.872, 4.775], [7.92, 0.333, 6.547], [8.521, 9.153, 0.089]], "Si": [[2.19, 7.855, 7.773], [7.986, 6.603, 1.587], [1.629, 4.794, 3.814], [8.654, 6.125, 7.978], [3.762, 5.461, 8.92], [9.484, 4.588, 10.568], [9.123, 10.349, 5.743], [8.356, 4.514, 5.795], [7.427, 6.894, 3.932], [5.181, 6.631, 0.649], [5.892, 4.508, 2.635], [8.157, 1.915, 6.914], [5.652, 2.138, 8.773], [2.855, 7.261, 2.496], [5.27, 2.261, 2.811], [3.305, 0.816, 0.326], [5.726, 5.833, 7.043], [8.64, 10.707, 0.481], [5.331, 7.95, 5.782], [0.628, 2.53, 7.691], [2.743, 9.024, 5.185], [1.085, 0.835, 5.291], [7.514, 8.239, 9.945], [5.602, 10.594, 10.561], [8.911, 1.993, 9.317], [1.26, 2.028, 2.596], [4.437, 3.716, 0.314], [0.86, 0.992, 10.432], [3.003, 6.267, 5.343], [0.31, 5.721, 1.471], [10.095, 8.113, 7.853], [4.962, 8.152, 8.765], [7.061, 2.588, 0.452], [0.455, 5.102, 6.793], [1.267, 9.809, 2.924], [9.14, 9.295, 3.113], [1.488, 3.868, 9.705]], "Y": [[2.343, 8.682, 10.582], [4.977, 9.461, 3.133], [8.704, 1.771, 3.66], [10.473, 7.061, 4.633], [3.129, 0.373, 7.896], [3.904, 3.407, 5.934]]}}, "structure_relaxed_by_dft": {"cubic_cell_side_angstrom": 10.732, "positions_angstrom": {"N": [[9.83, 0.747, 10.261], [8.622, 3.101, 10.657], [4.987, 3.619, 3.823], [1.821, 1.633, 1.034], [4.344, 10.332, 0.998], [10.18, 6.522, 7.083], [4.259, 7.643, 1.674], [9.368, 5.892, 0.946], [4.718, 4.71, 7.782], [8.473, 7.752, 2.802], [2.132, 7.64, 5.992], [6.894, 7.04, 0.347], [8.564, 7.694, 8.667], [3.148, 4.243, 10.014], [6.742, 2.968, 2.105], [0.82, 8.467, 8.568], [5.807, 7.53, 7.429], [10.144, 0.819, 5.263], [7.836, 2.94, 5.547], [1.714, 1.96, 6.457], [9.676, 2.174, 7.773], [4.678, 6.214, 5.646], [10.684, 9.013, 3.647], [2.195, 0.032, 9.924], [0.476, 4.547, 0.164], [6.083, 9.178, 9.629], [7.439, 5.377, 7.021], [5.812, 3.216, 10.144], [3.472, 8.85, 8.349], [4.959, 5.018, 1.262], [2.606, 8.794, 3.444], [1.608, 0.677, 3.618], [6.972, 5.779, 2.747], [0.233, 5.404, 3.129], [0.991, 4.21, 8.072], [1.763, 5.029, 5.589], [2.83, 6.036, 3.645], [7.337, 1.931, 8.435], [4.366, 9.276, 5.463], [4.659, 0.947, 9.606], [4.519, 6.772, 9.786], [6.468, 8.012, 4.585], [1.127, 2.235, 9.304], [7.1, 0.763, 0.325]], "O": [[9.096, 5.034, 9.068], [9.685, 9.01, 6.489], [1.121, 9.711, 1.339], [1.593, 6.877, 1.371], [4.213, 2.394, 1.381], [4.78, 2.043, 7.352], [2.492, 6.311, 8.235], [10.402, 2.374, 2.633], [2.044, 3.294, 3.367], [8.288, 9.999, 4.322], [10.005, 4.319, 5.985], [8.998, 10.594, 2.076], [5.437, 0.821, 3.418], [1.856, 10.2, 5.901], [8.472, 5.88, 4.785], [7.906, 0.329, 6.535], [8.518, 9.14, 0.102]], "Si": [[2.186, 7.872, 7.769], [7.985, 6.599, 1.581], [1.624, 4.796, 3.812], [8.658, 6.124, 7.983], [3.748, 5.471, 8.923], [9.485, 4.582, 10.568], [9.107, 10.34, 5.73], [8.364, 4.517, 5.802], [7.432, 6.888, 3.936], [5.174, 6.632, 0.65], [5.89, 4.507, 2.634], [8.158, 1.917, 6.903], [5.654, 2.141, 8.772], [2.861, 7.264, 2.504], [5.258, 2.261, 2.807], [3.309, 0.82, 0.347], [5.726, 5.827, 7.049], [8.646, 10.701, 0.47], [5.345, 7.949, 5.792], [0.626, 2.536, 7.686], [2.755, 9.03, 5.186], [1.081, 0.838, 5.292], [7.511, 8.232, 9.946], [5.601, 10.59, 10.559], [8.909, 1.987, 9.305], [1.251, 2.028, 2.596], [4.44, 3.718, 0.309], [0.862, 0.989, 10.431], [3.007, 6.272, 5.341], [0.311, 5.715, 1.474], [10.094, 8.121, 7.851], [4.961, 8.157, 8.762], [7.063, 2.579, 0.453], [0.468, 5.112, 6.806], [1.266, 9.811, 2.928], [9.14, 9.294, 3.1], [1.489, 3.861, 9.703]], "Y": [[2.362, 8.683, 10.594], [5.007, 9.453, 3.142], [8.69, 1.767, 3.654], [10.489, 7.054, 4.655], [3.121, 0.388, 7.9], [3.91, 3.4, 5.922]]}}, "run_times": ["melt and quench on the learned potential PET-MAD-S 1.6 (with VASP's single points, to correct its pressure), 6 runs (99 to 104 atoms): 2,997 to 3,260 s each on 4 vCPUs (Intel Xeon).", "r²SCAN+rVV10 relaxation in VASP, 6 runs (99 to 104 atoms): 196 to 952 s each on 16 vCPUs (AMD EPYC, Intel Xeon).", "r²SCAN response to a field in VASP, 4 runs (99 to 104 atoms): 633 to 1,052 s each on 16 vCPUs (AMD EPYC, Intel Xeon).", "r²SCAN+rVV10 force constants in VASP, 4 runs (99 to 104 atoms): 366 to 464 s each on 16 vCPUs (Intel Xeon).", "r²SCAN+rVV10 elastic constants in VASP, 6 runs (99 to 104 atoms): 544 to 684 s each on 16 vCPUs (AMD EPYC, Intel Xeon).", "HSE06 levels in VASP, 4 runs (99 to 104 atoms): 101 to 202 s each on 16 vCPUs (AMD EPYC, Intel Xeon).", "r²SCAN optical spectrum in VASP, 4 runs (99 to 104 atoms): 432 to 822 s each on 16 vCPUs (AMD EPYC, Intel Xeon)."]}